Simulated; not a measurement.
{"formula": "Na3Li3MnBr8", "space_group": "R-3m", "property": "band gap", "method": {"name": "HSE06, without phonons or spin–orbit coupling", "program": "dft"}, "notes": ["Whether the gap is direct is judged in the zone of the magnetic cell, which is twice as large as the crystal's primitive cell and folds its bands.", "Excitations within a partly filled d shell can absorb light far below this gap.", "The remaining notes are on the crystal's structure and ground state.", "r²SCAN+U+rVV10 can choose the wrong magnetic order, or give one to a crystal that really has none."], "structure": {"cell": {"a": 7.9, "c": 20.032}, "sites": [["Na", "9d", 0.5, 0, 0.5], ["Li", "9e", 0.5, 0, 0], ["Mn", "3a", 0, 0, 0], ["Br", "6c", 0, 0, 0.2565], ["Br", "18h", 0.1645, 0.8355, 0.0756]], "relaxed_in": "r²SCAN+U+rVV10 (U = 1.7 eV on Mn)", "starting_structure": "a calculated one from the Alexandria database"}, "values": {"band_gap_eV": 4.98, "gap_type": "direct", "least_direct_gap_eV": 4.98, "sizes_of_the_largest_moments_within_atomic_spheres_μB": {"Mn": 4.58}}, "ground_state": {"method": "r²SCAN+U+rVV10", "program": "dft", "energy_above_hull_meV_per_atom": 7, "band_gap_eV": 4.31, "magnetic_order": "antiferromagnetic"}, "notes_on_the_results": {"notes": ["The remaining notes are on the crystal's structure and ground state.", "The spins lie 7.9 Å or more apart and hardly couple, so they would be paramagnetic at all but the lowest temperatures."], "on_the_method": {"known_error": "We have no test on such salts of divalent manganese, and in our tests on ten ionic halides without moments, to which it gave 4 to 6 eV, HSE06 was 1.1 to 2.6 eV narrower than the measured band gap."}}, "run_times": {"this_property": ["HSE06 single point with band energies (30 atoms, 8 k-points, bands at 6 k-points, spin-polarised): 81 s on 32 vCPUs (Intel Xeon)."]}}